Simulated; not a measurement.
{"formula": "Al2SnBr8", "space_group": "C2/m", "property": "orbital make-up of the electronic states", "method": {"name": "r²SCAN+rVV10, with Löwdin's projections of the states", "program": "our DFT code", "known_error": "In our tests on 61 crystals, our DFT code and VASP agreed within 0.05 eV on a centre and 1 point on a share nine times in ten, but another choice of orbitals often changes a share by 10 to 60% of itself, and typically moves a centre by 0.1 eV, or by 0.3 for an early metal's d and 0.7 for a metal's p."}, "notes": ["Our DFT code projects the states on free atoms' orbitals, made orthogonal by Löwdin's method, and our own script averages over energy, so counts and shares are approximate.", "A shell's centre is the mean energy of the middle 80% of its filled states, over all its element's atoms, and its marks are the means around their 10% and 90% points. Its count includes its share of the bonds, so a formally empty shell has one too.", "Energies are from the valence-band top, and states are counted down to −17 eV. A shell may have gaps between its marks, so its centre is a mean and needn't be a level. Weight in a distant band can pull a mark far out, and the centre too.", "The shares of the highest filled and the lowest empty state are means over any states that are degenerate with them. Those within 0.3 eV can differ, since a flatter band nearby can outweigh that state.", "The rest of the states lies in shells that aren't named, such as most elements' outer s, or in no orbital, as between the atoms.", "These states are calculated without spin–orbit coupling, which would split Br 4p and Sn 5p.", "The remaining notes are on the crystal's structure and ground state.", "The crystal lies 18 meV per atom above another structure of this formula, one built by analogy with a form of CdAl₂Br₈, in space group Pc.", "The gap of a halide in r²SCAN+rVV10 is typically 25 to 35% too narrow, by our tests."], "values": {"filled_shells": {"Al 3p": {"electrons_per_atom": 1.6, "centre_eV": null, "lower_mark_eV": null, "upper_mark_eV": -2.4}, "Sn 5s": {"electrons_per_atom": 2.0, "centre_eV": -4.77, "lower_mark_eV": -6.5, "upper_mark_eV": -0.1}, "Sn 5p": {"electrons_per_atom": 1.4, "centre_eV": null, "lower_mark_eV": null, "upper_mark_eV": -1.9}, "Br 4p": {"electrons_per_atom": 5.3, "centre_eV": -2.07, "lower_mark_eV": -4.1, "upper_mark_eV": -0.8}}, "shares_within_0.3_eV_of_the_valence_band_top_percent": {"Br 4p": 74, "Sn 5s": 24, "Al 3p": 1, "the rest": 1}, "shares_within_0.3_eV_of_the_conduction_band_bottom_percent": {"Sn 5p": 68, "Br 4p": 14, "Al 3p": 8, "the rest": 10}, "shares_of_the_highest_filled_state_percent": {"Br 4p": 73, "Sn 5s": 26, "Al 3p": 1, "the rest": 1}, "shares_of_the_lowest_empty_state_percent": {"Sn 5p": 65, "Al 3p": 13, "Br 4p": 12, "the rest": 10}}, "structure": {"cell": {"a": 13.936, "b": 8.057, "c": 6.627, "beta": 96.81}, "sites": [["Al", "4i", 0.1855, 0, 0.6359], ["Sn", "2a", 0, 0, 0], ["Br", "4i", 0.1828, 0, 0.2837], ["Br", "4i", 0.3426, 0, 0.7714], ["Br", "8j", 0.0993, 0.2287, 0.7358]], "relaxed_in": "r²SCAN+rVV10", "starting_structure": "a calculated one, made by putting other elements into a structure from the Materials Project or the Crystallography Open Database and relaxing it with the learned potential PET-OMat"}, "ground_state": {"method": "r²SCAN+rVV10", "program": "our DFT code", "energy_above_hull_meV_per_atom": 18, "magnetic_order": "none"}, "notes_on_the_results": {"notes": ["Part of Al 3p lies far down, among the s bands, which pull its lower mark down to −14.6 eV, and can pull its centre too, which comes out at −7.06 eV, so neither is given as a value.", "Part of Sn 5p lies far down, among the s bands, which pull its lower mark down to −13.2 eV, and can pull its centre too, which comes out at −3.90 eV, so neither is given as a value."]}, "run_times": {"this_property": ["Our DFT code, r²SCAN+rVV10 single point with density of states (11 atoms, 4×4×4 k-mesh, 576-point k-mesh for the density of states): 26 s on 16 vCPUs (AMD EPYC)."]}}